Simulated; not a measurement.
{"title": "Diffusion of Mn through HfC, by C vacancies", "series": ["Guests in HfC, on the C site", "Mn in conducting carbides, on a non-metal's site"], "method": "Plane-wave PAW DFT in our DFT code, in a neutral periodic cell of the ideal crystal, of fixed size, at 0 K, with no zero-point energy or spin–orbit coupling. The learned potential PET-OMat-S 1.0 proposed starting structures, and gives none of the values. r²SCAN relaxed them with quicker settings: a 2×2×2 k-mesh, a smearing of 0.2 eV, coarser grids, larger cores for a host's late metals, and plane waves that fade out around 390 eV. r²SCAN's energies are single points at those structures, on a 5×5×5 mesh (interpolated from a coarser one) with that cutoff at 510 eV and a search for lower electronic and magnetic states, and are extrapolated from a smearing of 0.1 eV to none. PBEsol, RPBE and optB86b-vdW gave single points on the coarse mesh, with spin only where r²SCAN has moments and with those structures stretched to each one's own lattice, and take r²SCAN's correction for the mesh.", "search": "The potential found 12 forms and tried 63 paths between them. r²SCAN then made 14 relaxations, screened the saddles that could matter by single points, and made 8 climbing-image elastic bands, from bent starts. No saddle's vibrations were calculated. The search allows one vacancy, within 6.0 Å of the guest, and at most one host atom on a wrong site, so it leaves out clusters of vacancies. This is diffusion through the perfect lattice, while in a real film grain boundaries are often much faster.", "definitions": "The migration barrier is the highest saddle of the lowest path found on which the guest can travel without end, over the defect's lowest form. The pair has to travel as a whole, so the vacancy must also get round the guest, or leave it and come back. A binding energy is positive where the two attract. The activation energies are the highest saddle over the lone guest on its site, with and without the cost of making the vacancy, and hold at low temperature while few guests are paired. But where a vacancy costs less than the binding energy, most guests on these sites are paired in equilibrium, so the one with equilibrium vacancies counts from the pair, and equals the migration barrier. Clusters aren't allowed for. A guest that prefers another sort of site has to pay that difference too. A removed host atom goes to a reservoir at either of two limits. Each is where the host meets that pure element (hexagonal close-packed Hf; diamond) or, if that comes first, where the other element's vacancies cost nothing. Each method has its own limits, which are named as in r²SCAN. These are outer bounds, which ignore antisites, the host's other compounds and any that the guest would form. A relaxation volume is by how much the defect would swell a free crystal, and directions are on the conventional cell's three axes.", "known_errors": "Against measurements, the main method's activation energies with equilibrium vacancies, taken at a pure element's chemical potential or midway between the two and not at these records' narrower limits, were 51% off on average (2.25 eV, and at worst 101% too high, for Mo in MoSi₂) for 10 cases in TiC, ZrC, NbC, NiAl, MoSi₂, TiSi₂, CoSi₂ and TiN, and 9 were too high. That misses our mark for the values. The other functionals erred alike. The cell's size and the search's limits explain a part. The rest, which wasn't tested, is probably that real samples are off stoichiometry, and diffuse by clusters of defects or along boundaries. So diffusion in a real film may be many decades faster. The barrier wasn't checked apart from the other terms. In tests, a final mesh 1.6 times as dense moved 9 barriers by 0.01 eV on average (0.4% of their size, and 0.03 eV at most), and 21 vacancies' formation energies by 0.03 eV on average (1.4% of their size, and 0.13 eV at most). Cells of twice the size moved 14 barriers by 0.09 eV on average (3.0% of their size, and 0.39 eV at most), and 12 vacancies' formation energies by 0.07 eV on average (2.3% of their size, and 0.29 eV at most). VASP in our DFT code's place moved 7 barriers by 0.01 eV on average (0.3% of their size, and 0.02 eV at most), and 4 vacancies' formation energies by 0.01 eV on average (0.3% of their size, and 0.02 eV at most). The search can miss a lower path or form. Of 53 routes that a test searched again, twice as hard and with other potentials, 4 ended with a saddle or a resting form over 0.1 eV lower, and 2 with one that much higher, by up to 23% of the barrier. Binding energies are less sure in proportion. The denser mesh moved 7 of them by 0.03 eV on average (9% of their size, and 0.06 eV at most), and the larger cells moved 10 by 0.04 eV (10%, and 0.14 eV at most).", "host": {"name": "HfC", "structure": "rock salt", "space_group": "Fm-3m (225)", "r²SCAN lattice constants, Å": [4.641, 4.641, 4.641], "r²SCAN bulk modulus, GPa": 245, "supercell": "128 sites, at least 13.13 Å from their images", "formation energy, eV per atom": {"r²SCAN": -1.14, "PBEsol": -1.0, "RPBE": -0.97, "optB86b-vdW": -1.05}, "r²SCAN mean Bader charges, e": {"Hf": 2.07, "C": -2.07}, "r²SCAN chemical potentials, in eV from the pure elements'": {"Hf-rich (where C vacancies cost nothing)": {"Hf": -0.84, "C": -1.44}, "C-rich": {"Hf": -2.28, "C": 0.0}}}, "values": {"migration barrier, eV": {"r²SCAN": 2.75, "PBEsol": 2.38, "RPBE": 2.3, "optB86b-vdW": 2.49}, "vacancy's formation energy, eV": {"against pure C": {"r²SCAN": 1.44, "PBEsol": 1.22, "RPBE": 1.12, "optB86b-vdW": 1.42}, "Hf-rich (where C vacancies cost nothing)": {"r²SCAN": 0.0, "PBEsol": 0.0, "RPBE": 0.0, "optB86b-vdW": 0.0}, "C-rich": {"r²SCAN": 1.44, "PBEsol": 1.22, "RPBE": 1.12, "optB86b-vdW": 1.42}}, "activation energy with equilibrium vacancies, eV": {"Hf-rich (where C vacancies cost nothing)": {"r²SCAN": 2.75, "PBEsol": 2.38, "RPBE": 2.3, "optB86b-vdW": 2.49}, "C-rich": {"r²SCAN": 3.98, "PBEsol": 3.3, "RPBE": 3.17, "optB86b-vdW": 3.62}}, "binding energy of the lowest pair, eV": {"r²SCAN": 0.22, "PBEsol": 0.29, "RPBE": 0.25, "optB86b-vdW": 0.28}, "activation energy at a fixed concentration of vacancies, eV": {"r²SCAN": 2.54, "PBEsol": 2.09, "RPBE": 2.05, "optB86b-vdW": 2.21}, "the path's highest hop that moves the guest": {"in which": "the guest moves 1.81 Å", "its top over the lowest pair, eV": {"r²SCAN": 0.3, "PBEsol": 0.3, "RPBE": 0.27, "optB86b-vdW": 0.33}}, "directions": "That barrier is for travel in all three dimensions.", "agreement": "r²SCAN, PBEsol, RPBE and optB86b-vdW put the migration barrier from 2.30 to 2.75 eV, a spread of 16% of r²SCAN's value."}, "rates": {"about": "Each is log₁₀ of a rate in s⁻¹, as ν exp(−E/kT) with that functional's energy. ν is 17 THz, the frequency in a sine-shaped well of the limiting hop's r²SCAN height, length and mass. That leaves out the entropy and the number of equivalent hops, which can add two or more decades, and an error of 0.1 eV is 0.75 decades at 400 °C.", "one pair's passages over the highest saddle": {"100 °C": {"r²SCAN": -24.0, "PBEsol": -18.9, "RPBE": -17.9, "optB86b-vdW": -20.4}, "400 °C": {"r²SCAN": -7.4, "PBEsol": -4.6, "RPBE": -4.0, "optB86b-vdW": -5.4}, "800 °C": {"r²SCAN": 0.3, "PBEsol": 2.1, "RPBE": 2.4, "optB86b-vdW": 1.5}}}, "the lowest form, in r²SCAN": {"form": "The guest lies off the sites, 0.92 Å from the nearest. Empty sites: C (0.9 Å from the guest), C (2.6 Å from the guest).", "guest's nearest atoms' distances, Å": {"Hf": [2.28, 2.31, 2.31], "C": [2.45, 2.45]}, "guest's moment, μB": 2.85, "relaxation volume, Å³": 12.6, "atoms around the guest (x y z from it, Å)": "Hf 2.09 -0.63 -0.63; Hf -0.66 2.10 -0.70; Hf -0.66 -0.70 2.10; C 1.67 1.72 -0.52; C 1.67 -0.52 1.72; Hf -0.54 -0.51 -2.90; Hf -0.54 -2.90 -0.51; Hf -2.93 -0.50 -0.50; Hf 1.84 1.77 1.77; C 1.80 -2.87 -0.54; C 1.80 -0.54 -2.87; C -0.57 1.84 -2.87; C -0.57 -2.87 1.84; C -2.88 1.83 -0.52; C -2.88 -0.52 1.83"}, "the highest saddle, in r²SCAN": {"on a hop in which": "an atom of C moves 2.02 Å", "that atom's nearest atoms' distances, Å": {"Mn": [1.89], "C": [2.11], "Hf": [2.17, 2.18, 2.21]}, "guest's nearest atoms' distances, Å": {"C": [1.89], "Hf": [2.35, 2.39]}, "guest's Bader charge, e": -0.35, "guest's Bader volume, Å³": 14.4, "guest's moment, μB": 2.7, "relaxation volume, Å³": 17.6, "atoms around the guest (x y z from it, Å)": "C 0.97 1.15 1.15; Hf 2.29 -0.43 0.34; Hf -0.42 -0.28 -2.34; Hf -0.59 2.38 0.25; Hf -0.42 -0.25 2.66; Hf -0.34 -2.68 0.29; C 1.94 -0.24 -1.92; Hf -2.75 -0.24 0.26; C -0.35 2.06 -2.01; C -0.31 2.08 2.55; C 2.02 -2.60 0.30; C -0.34 -2.56 -2.07; C -2.68 -0.24 -2.08; C -2.73 2.11 0.27"}, "path": {"about": "Energies here are r²SCAN's with the quicker settings, over form A, which is the lowest with the final ones. These hops can be repeated without end, and each round advances the guest by 1.64 Å along [1 -1 0] on average.", "forms": {"A": {"energy, eV": 0.0, "form": "The guest lies off the sites, 0.92 Å from the nearest. Empty sites: C (0.9 Å from the guest), C (2.6 Å from the guest)."}, "B": {"energy, eV": 2.21, "form": "The guest is on a site of C, 0.15 Å from its centre. Empty or shared sites: C (3.2 Å from the guest), C (3.2 Å from the guest). An atom of C (1.9 Å from the guest) lies off the sites, 1.53 Å from an atom of C."}}, "hops": [{"from": "A", "to": "B", "in which": "an atom of C moves 2.02 Å", "top, eV": 2.81}, {"from": "B", "to": "A", "in which": "an atom of C moves 2.02 Å", "top, eV": 2.81}, {"from": "A", "to": "A", "in which": "the guest moves 1.81 Å", "top, eV": 0.34}, {"from": "A", "to": "A", "in which": "the guest moves 1.11 Å", "top, eV": 0.1}]}, "run_times": ["r²SCAN relaxation of the perfect supercell, in our DFT code (128 atoms): 133 s on 16 vCPUs (AMD EPYC).", "r²SCAN single points at the full cutoff, on the fine mesh with a search for lower electronic states, and on the coarse mesh, in our DFT code, 2 runs (127 to 128 atoms): 706 to 768 s each on 32 vCPUs (AMD EPYC).", "single points in PBEsol, RPBE, optB86b-vdW, in our DFT code, 2 runs (127 to 128 atoms): 260 to 423 s each on 8 vCPUs (AMD EPYC).", "relaxations of a reference crystal or molecule in each functional, in our DFT code, 8 runs (2 to 8 atoms): 5 to 33 s each on 8 vCPUs (AMD EPYC).", "a search for forms and paths with the learned potential PET-OMat-S 1.0, which only proposes structures (127 atoms): 650 s on 8 vCPUs (Intel Xeon).", "a stretch of the search for the lowest path, which is many r²SCAN relaxations and elastic bands, in our DFT code (127 atoms): 1,030 s on one H100.", "r²SCAN single points at the full cutoff, on the fine mesh with a search for lower electronic states, and on the coarse mesh, in our DFT code, 5 runs (127 to 128 atoms): 53 to 66 s each on one H100.", "single points in PBEsol, RPBE, optB86b-vdW, in our DFT code, 2 runs (127 to 128 atoms): 37 to 166 s each on one H100.", "a search for single sites' forms with the learned potential PET-OMat-S 1.0, which only proposes structures, 2 runs (127 to 128 atoms): 125 to 535 s each on 4 vCPUs (AMD EPYC).", "r²SCAN relaxations of one site, in our DFT code, 2 runs (127 to 128 atoms): 105 to 2,848 s each on 8 vCPUs (AMD EPYC, AMD EPYC 9755)."]}